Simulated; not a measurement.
{"formula": "MnPSe3", "space_group": "R-3", "property": "relaxed structure and ground state", "method": {"name": "vdW-DF3-opt2", "program": "VASP 6.6.1", "in_general": "The crystal is relaxed with density functional theory in VASP, a plane-wave PAW code, using vdW-DF3-opt2, a nonlocal van der Waals functional, with spin. DFT starts from a learned potential's guess (PET-MAD or PET-OMat) where that lies near the starting structure, and from the starting structure too where the guess goes far. A few collinear magnetic orders are tried wherever a moment survives, and the relaxation keeps the starting symmetry unless such an order lowers it. All this is at 0 K, for perfectly ordered crystals, without zero-point energy, spin–orbit coupling or a Hubbard U. VASP gives the energies, forces and stresses, and our own optimiser moves the atoms and the cell, with the stress corrected for the finite cutoff.", "caveats": ["This functional's exchange is a GGA's, which makes a magnetic insulator's gap far too narrow, or closes it. In our test rev-vdW-DF2 gave NiCl₂ 1.0 eV, where HSE06 gave 4.2."]}, "notes": ["This functional's exchange is a GGA's, which makes a magnetic insulator's gap far too narrow, or closes it. In our test rev-vdW-DF2 gave NiCl₂ 1.0 eV, where HSE06 gave 4.2."], "structure": {"cell": {"a": 6.335, "c": 19.611}, "sites": [["Mn", "6c", 0, 0, 0.1676], ["P", "6c", 0, 0, 0.443], ["Se", "18f", -0.0078, 0.3284, 0.2526]], "relaxed_in": "vdW-DF3-opt2", "starting_structure": "a calculated one from the Materials Project", "before_relaxation": {"space_group": "R-3", "cell": {"a": 6.4, "c": 20.716}, "sites": [["Mn", "6c", 0, 0, 0.1676], ["P", "6c", 0, 0, 0.4464], ["Se", "18f", 0.0017, 0.3378, 0.2488]]}}, "values": {"volume_Å3_per_atom": 22.72, "density_g_per_cm3": 4.72, "formation_energy_eV_per_atom": -0.227, "band_gap_eV": 0.72, "least_direct_gap_eV": 0.91, "magnetic_order": "antiferromagnetic", "net_spin_moment_μB_per_formula_unit": 0.0, "largest_atomic_spin_moment_μB": 4.13}, "notes_on_the_results": {"notes": ["Relaxed MnPSe₃: space group R-3, 10 atoms in the primitive cell, 22.72 Å³ per atom, 4.72 g/cm³", "Neighbours: Mn has 6 Se at 2.69 Å [MnSe₆ octahedron, angles 84 to 96°]. P has 3 Se at 2.23 Å and 1 P at 2.24 Å. Se has 1 P at 2.23 Å and 2 Mn at 2.69 Å. The shortest Mn–Mn distance is 3.66 Å.", "The strongest bonds, judged by their lengths, form layers, and the shortest contact between those is Se–Se at 3.79 Å.", "Formation energy: −0.227 eV per atom, from antiferromagnetic fcc Mn (space group Fm-3m, not its usual form), black P (space group Cmce; measured enthalpies usually start from red P or else from white P, which lies higher) and trigonal Se (space group P3_121).", "Magnetism: antiferromagnetic, with no net moment. Spins are opposed in all of the Mn–Mn pairs at 3.66 Å. The spins form alternating (101) layers, 1.8 to 3.5 Å apart. The moments within atomic spheres, whose radii are about 0.4 of each atom's shortest bond and so grow with it, are Mn ±4.13 μB.", "This is the lowest state found from eight collinear starts. On the structure relaxed from parallel spins, rougher runs with fewer k-points give the states these energies in meV per Mn, by the share of Mn–Mn pairs that are opposed: this order (all at 3.65 Å and all at 6.59 Å), −78; all at 3.65 Å and none at 6.59 Å, −76; 1/3 at 3.65 Å and all at 6.59 Å, −45; 1/3 at 3.65 Å and none at 6.59 Å, −45; parallel, 0. With each relaxed and with the full k-points, this state lies 82 meV per Mn below parallel spins. The list leaves out further states, from −38 up. In the list, the state at 0 is a metal.", "Band gap (vdW-DF3-opt2): 0.72 eV, indirect, from a point near k = (0.28, −0.14, 0.2) to a point near k = (0.34, 0.3, 0.13). The least direct gap is 0.91 eV, at a point near k = (0.57, −0.26, 0.72). Here k is in the reciprocal axes of the conventional cell."]}, "run_times": {"this_calculation": ["VASP, vdW-DF3-opt2 single point, 4 runs (10 atoms, spin-polarised, light settings): from 62 s (25 k-points) to 2.0 min (100 k-points) on 16 vCPUs, summing to 6.8 min.", "VASP, vdW-DF3-opt2 single point, 6 runs (20 atoms, spin-polarised, light settings): from 2.0 min (50 k-points) to 6.5 min (64 k-points) on 32 vCPUs, summing to 27 min.", "The learned potential PET-OMat, finite-difference Hessian to precondition DFT's relaxation, 5 runs (10 atoms): 7 to 11 s each on 4 vCPUs (AMD EPYC), summing to 47 s.", "VASP, vdW-DF3-opt2 relaxation, 5 runs (10 atoms, spin-polarised): from 3.7 min (50 k-points, 4 steps) to 53 min (81 k-points, 14 steps) on 16 vCPUs, summing to 84 min.", "VASP, vdW-DF3-opt2 single point with band energies (10 atoms, 100 k-points, bands at 188 k-points, spin-polarised): 15 min on 16 vCPUs (Intel Xeon).", "Together these used 43 vCPU-hours."]}}